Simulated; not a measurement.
{"formula": "CrSbSe3", "space_group": "P2_1/m", "property": "one free layer's structure and bands, and the energy to peel it off the crystal", "method": {"name": "r²SCAN+rVV10, with HSE06 for the gap that is marked so", "program": "dft", "known_error": "Layers with moments or a Hubbard U are all but untested against measurement, and in our tests of r²SCAN+rVV10 on others its exfoliation energies lay within the wide scatter of measurements for three crystals and 35% under the one measurement for a fourth, the gaps of 11 monolayers were on average a fifth narrower than tunnelling spectra give on a substrate (which itself narrows them), and the ionisation energies of three dichalcogenides were within 0.15 eV of the usual values on a substrate, so that with the narrow gaps their affinities came out 0.4 to 0.6 eV too large, while wide-gap BN's ionisation energy was 1.5 eV too small. Those tests were all without HSE06."}, "notes": ["X lies along the layer's a, and Y along its b.", "The layer's other figures leave out spin–orbit coupling.", "The free layer keeps the order of spins that it has within the crystal, and no other was tried.", "The shortest contact between the crystal's layers is Se–Se.", "The layer was relaxed with about 14 Å of vacuum between its images, keeping its symmetry, and wasn't tested for distortions or unstable vibrations. Its cell is converged to about 0.3% by its stress, with any steps made between relaxations in fixed cells.", "The space group and the ground state are the bulk crystal's, as are the sizes of the errors in the later notes, though their warnings about the method hold for the layer too.", "The remaining notes are on the crystal's structure and ground state.", "r²SCAN+rVV10 can choose the wrong magnetic order, or give one to a crystal that really has none."], "caution": "Some of these results are doubtful; see the notes after them.", "values": {"exfoliation_energy_meV_per_Å2": 17.9, "exfoliation_energy_meV_per_atom": 46, "exfoliation_energy_from_a_better_stacking_meV_per_Å2": 18.8, "layer_band_gap_eV": 0.47, "layer_gap_is_direct": false, "layer_least_direct_gap_within_one_spin_eV": 0.62, "layer_valence_top_at": "Y", "layer_conduction_bottom_at": "a point 0.5 of the way from Γ to X", "layer_band_gap_hse06_eV": 0.74, "layer_band_gap_with_spin_orbit_eV": 0.45, "layer_ionisation_energy_eV": 5.17, "layer_electron_affinity_eV": 4.7, "layer_magnetic_order": "ferromagnetic", "layer_net_moment_μB_per_formula_unit": 3.0, "layer_thickness_between_outermost_nuclei_Å": 6.46, "layer_strain_when_freed_percent": 0.0, "layer_spacing_in_the_crystal_Å": 9.48, "shortest_contact_between_layers_Å": 3.82}, "structure": {"free_layer": {"layer_group_in_its_standard_setting": "p2_1/m11", "cell": {"a": 3.789, "b": 6.75, "gamma": 90.0}, "columns": ["element", "x", "y", "height_Å", "moment_within_its_sphere_μB"], "atoms": [["Cr", 0.75, 0.0736, -1.598, 3.02], ["Cr", 0.25, 0.9264, 1.598, 3.02], ["Sb", 0.25, 0.582, -1.892, 0.01], ["Sb", 0.75, 0.418, 1.892, 0.01], ["Se", 0.75, 0.3864, -3.229, -0.07], ["Se", 0.25, 0.929, -3.071, -0.11], ["Se", 0.25, 0.2058, -0.114, -0.11], ["Se", 0.75, 0.7942, 0.114, -0.11], ["Se", 0.75, 0.071, 3.071, -0.11], ["Se", 0.25, 0.6136, 3.229, -0.07]], "relaxed_in": "r²SCAN+rVV10"}, "bulk_crystal": {"cell": {"a": 6.75, "b": 3.789, "c": 9.477, "beta": 90.03}, "sites": [["Cr", "2e", 0.0733, 0.25, 0.3312], ["Sb", "2e", 0.4179, 0.25, 0.6987], ["Se", "2e", 0.0713, 0.25, 0.8242], ["Se", "2e", 0.3858, 0.25, 0.1601], ["Se", "2e", 0.7942, 0.25, 0.5121]], "relaxed_in": "r²SCAN+rVV10", "starting_structure": "a calculated one from the Alexandria database"}}, "ground_state": {"method": "r²SCAN+rVV10", "program": "dft", "energy_above_hull_meV_per_atom": 46, "magnetic_order": "ferromagnetic", "kind_of_order_is_decided_in_this_method": false}, "notes_on_the_results": {"notes": ["By an estimate from runs of rigid layers, the crystal would gain 0.9 meV/Å² by sliding its layers to another stacking.", "The edges of the layer's gap belong to opposite spins.", "Where the edges lie is less sure than the gap, since other valleys may come close.", "In HSE06, by the DFT code, at the same positions and without spin–orbit coupling, the layer's gap is 0.74 eV. The crystal's gap in HSE06 is 0.42 eV.", "In the DFT code's r²SCAN+rVV10, the layer's gap is 0.45 eV with spin–orbit coupling and 0.47 eV without. The run with the coupling was started with the spins along the layer's normal.", "The remaining notes are on the crystal's structure and ground state.", "The crystal lies 46 meV per atom above another structure of this formula, one from the Materials Project in space group Pnma.", "The magnetic order is undecided, since the lowest states are too close to rank with confidence.", "The gap depends on the order: in r²SCAN+rVV10 and on the same k-points, another state, with opposed spins and no net moment, has a gap that is 0.22 eV wider.", "Calculated moments can open a gap as narrow as this crystal's in one that is really a metal, as r²SCAN's do in TaSe₂, though a real gap may also be wider."]}, "run_times": {"this_property": ["r²SCAN+rVV10 single point, 11 runs (10 atoms, spin-polarised): from 10 s to 23 s (both of those: 160 k-points) on 16 vCPUs (AMD EPYC), summing to 3.0 min.", "r²SCAN+rVV10 relaxation in a fixed cell, 3 runs (10 atoms, 40 k-points, spin-polarised, cell with vacuum): from 16 s (5 steps) to 24 s (6 steps) on 16 vCPUs (AMD EPYC), summing to 60 s.", "r²SCAN+rVV10 single point with band energies, 7 runs (10 atoms, spin-polarised, cell with vacuum): from 16 s (40 k-points, bands at 35 k-points) to 42 s (40 k-points, bands at 81 k-points) on 16 vCPUs (AMD EPYC), summing to 3.4 min.", "HSE06 single point with band energies, 5 runs (10 atoms, spin-polarised): from 37 s (30 k-points, bands at 8 k-points) to 62 s (18 k-points, bands at 8 k-points, cell with vacuum) on 16 vCPUs (AMD EPYC), summing to 3.9 min.", "HSE06 single point with band energies (10 atoms, 18 k-points, bands at 8 k-points, spin-polarised, cell with vacuum): 52 s on 32 vCPUs (AMD EPYC).", "PBEsol+U single point, 12 runs (10 atoms, spin-polarised): from 8 s (18 k-points) to 15 s (8 k-points, cell with vacuum) on 4 vCPUs, summing to 2.3 min.", "PBEsol+U search for the lowest filling of the orbitals, 2 runs (10 atoms, spin-polarised, light settings): 9 s (18 k-points) and 13 s (8 k-points, cell with vacuum) on 4 vCPUs.", "r²SCAN+rVV10+SOC single point with band energies (10 atoms, 24 k-points, bands at 23 k-points, cell with vacuum): 46 s on 16 vCPUs (AMD EPYC).", "Together these used 3.9 vCPU-hours."]}}